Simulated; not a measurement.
{"formula": "RbMnF4", "space_group": "P2_1/c", "property": "refractive index and optical absorption", "method": {"name": "r²SCAN+U by independent particles, moved to HSE06's gap, without excitons, local fields, phonons or spin–orbit coupling", "program": "dft", "known_error": "We have no test on magnets, and in our tests on 54 other crystals with direct gaps over 1.2 eV, it missed the refractive index measured below the gap by 3% on average."}, "notes": ["In a magnet one shift for all transitions is crude, and those within an ion's own shell, which colour many such crystals, are missing.", "The onsets share the error of HSE06's gap. In our tests on 44 magnetic insulators of 3d metals, HSE06 missed the measured gap, mostly an edge of absorption, by 0.7 eV on average, and was usually too wide.", "The remaining notes are on the crystal's structure and ground state.", "In our tests on five chlorides and bromides, the gap in r²SCAN with a U was up to 1.5 eV too narrow. We have tested no fluoride, whose gap may be several eV too narrow.", "r²SCAN+U can choose the wrong magnetic order, or give one to a crystal that really has none."], "caution": "The crystal's structure or ground state is in some doubt; see the notes after the results.", "values": {"refractive_index_at_long_wavelengths": 1.55, "electronic_permittivity": 2.4, "refractive_index_at_589_nm": 1.57, "refractive_index_at_589_nm_by_polarisation": {"at 39° from a": 1.57, "along b": 1.57, "at 40° from c": 1.59}, "birefringence_at_long_wavelengths": 0.028, "birefringence_at_589_nm": 0.023, "abbe_number": 25, "onset_of_direct_absorption_at_1_per_μm_eV": 3.78, "onset_above_band_gap_eV": 0.02, "onset_of_direct_absorption_at_10_per_μm_eV": 3.83, "direct_absorption_at_589_nm_per_μm": 0, "efficiency_of_an_ideal_solar_cell_0.5_μm_thick_by_direct_absorption_percent": 0.3}, "structure": {"cell": {"a": 6.018, "b": 7.799, "c": 7.845, "beta": 90.85}, "sites": [["Rb", "4e", 0.4819, 0.2051, 0.247], ["Mn", "2a", 0, 0, 0], ["Mn", "2c", 0, 0, 0.5], ["F", "4e", 0.08, 0.515, 0.2329], ["F", "4e", 0.0997, 0.2305, 0.0014], ["F", "4e", 0.2857, 0.5533, 0.9473], ["F", "4e", 0.2848, 0.5668, 0.5461]], "relaxed_in": "r²SCAN+U (U = 1.7 eV on Mn)", "starting_structure": "a measured one from the Crystallography Open Database"}, "ground_state": {"method": "r²SCAN+U", "program": "dft", "energy_above_hull_meV_per_atom": 0, "magnetic_order": "ferromagnetic", "kind_of_order_is_decided_in_this_method": false}, "notes_on_the_results": {"notes": ["Every transition is moved up by 1.65 eV, which makes the least direct gap 3.78 eV, as in HSE06. The band gap in HSE06 is 3.75 eV, and without phonons nothing is absorbed between the two.", "The transition across r²SCAN+U's least direct gap, at Γ, is forbidden or nearly so: its Kane energy 2|p|²/m is under 0.01 eV. No transition at that point up to 3.0 eV higher has a mean Kane energy of 1 eV. But absorption is strong just above that gap, so the transition across the least direct gap doesn't describe the edge.", "Some polarisation reaches 1 per μm at 3.78 eV, and each has done so by 5.29 eV. But they don't all reach it at once until 5.49 eV.", "Up to 11 eV, the mean ε₂, smoothed, has peaks of 1.0 at 4.2 eV, 1.1 at 6.9 eV, 1.6 at 7.7 eV and 2.3 at 8.7 eV.", "The remaining notes are on the crystal's structure and ground state.", "The magnetic order is undecided, since the lowest states are too close to rank with confidence."]}, "run_times": {"this_property": ["HSE06 single point with band energies (24 atoms, 24 k-points, bands at 5 k-points, spin-polarised): 75 s on 16 vCPUs (AMD EPYC).", "r²SCAN+U single point with independent-particle optics, 2 runs (24 atoms, 128 k-points, spin-polarised): 68 s (1 k-point for the optics, 56 empty bands) and 27 min (97 empty bands) on 16 vCPUs (AMD EPYC).", "Together these used 7.7 vCPU-hours."]}}